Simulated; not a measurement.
{"series": "on Si₀.₅Ge₀.₅(100)-(2×1), with one H on each dimer atom: HfL₄ binds at Si–H and loses L as HL", "what_changes": "the ligand L", "about": "These values are gathered from the members' own records, and the series may have further members that aren't given here. A pair of members is compared in the methods that have both. The methods disagree on it if two put it in opposite orders, each by more than any stated margin, and it's otherwise too close to tell if one is within that margin. Signs are counted likewise. A percentage is null where the mean size is within the margin. Agreement between methods doesn't show that they're right.", "quantities": [{"quantity": "the barrier from the lowest earlier minimum on the surface to the saddle, in eV", "methods_and_checks": ["Plane-wave PAW DFT on slabs in the DFT code, with no zero-point terms. A learned potential proposed the structures, r²SCAN+rVV10 converged them, and any other method is a single point on those. This sort of step hasn't been checked against measurements. Where 17 of our saddles' energies from the gas were set against experiments, mostly for small molecules on silicon and metals, r²SCAN+rVV10 was off by 0.38 eV on average (70% of their mean size), and too low in 16. On the same structures the error was 0.30 eV (55%) in rev-vdW-DF2, 0.28 eV (51%) in RPBE. RPBE has no dispersion term, so can put a state that dispersion binds, as it does a large adsorbed molecule, far too high. The methods' agreement is therefore also counted without it."], "members": [{"member": "Cl", "r²SCAN+rVV10": 1.66, "HSE06-D3(BJ)": 1.59, "rev-vdW-DF2": 1.6, "RPBE": 1.78, "ωB97M-V": 1.81}, {"member": "NEtMe", "note": "Its own record lists a doubt.", "r²SCAN+rVV10": 0.59, "HSE06-D3(BJ)": 0.6, "rev-vdW-DF2": 0.56, "RPBE": 0.72, "ωB97M-V": 0.85}, {"member": "NMe₂", "note": "Its own record lists a doubt.", "r²SCAN+rVV10": 0.54, "HSE06-D3(BJ)": 0.53, "rev-vdW-DF2": 0.49, "RPBE": 0.53, "ωB97M-V": 0.8}], "agreement": {"margin": 0.03, "all methods but RPBE": {"on_each_member's_sign": {"agree": 3, "disagree": 0}, "on_each_pair's_order": {"agree": 3, "disagree": 0}}, "all methods": {"on_each_member's_sign": {"agree": 3, "disagree": 0}, "on_each_pair's_order": {"agree": 3, "disagree": 0}}, "HSE06-D3(BJ) against r²SCAN+rVV10": {"on_each_member's_sign": {"agree": 3, "disagree": 0}, "on_each_pair's_order": {"agree": 3, "disagree": 0}, "mean_difference": -0.0233, "mean_absolute_difference_as_percent_of_the_mean_size": 3.2, "mean_absolute_difference_in_changes_between_members_as_percent_of_their_mean_size": 7.1}, "rev-vdW-DF2 against r²SCAN+rVV10": {"on_each_member's_sign": {"agree": 3, "disagree": 0}, "on_each_pair's_order": {"agree": 3, "disagree": 0}, "mean_difference": -0.0467, "mean_absolute_difference_as_percent_of_the_mean_size": 5.0, "mean_absolute_difference_in_changes_between_members_as_percent_of_their_mean_size": 2.7}, "ωB97M-V against r²SCAN+rVV10": {"on_each_member's_sign": {"agree": 3, "disagree": 0}, "on_each_pair's_order": {"agree": 3, "disagree": 0}, "mean_difference": 0.223, "mean_absolute_difference_as_percent_of_the_mean_size": 24.0, "mean_absolute_difference_in_changes_between_members_as_percent_of_their_mean_size": 9.8}, "RPBE against r²SCAN+rVV10": {"on_each_member's_sign": {"agree": 3, "disagree": 0}, "on_each_pair's_order": {"agree": 3, "disagree": 0}, "mean_difference": 0.08, "mean_absolute_difference_as_percent_of_the_mean_size": 9.3, "mean_absolute_difference_in_changes_between_members_as_percent_of_their_mean_size": 12.5}}}, {"quantity": "the largest rise on the whole way from the reactants to the products, any desorption included, in eV", "methods_and_checks": ["Plane-wave PAW DFT on slabs in the DFT code, with no zero-point terms. A learned potential proposed the structures, r²SCAN+rVV10 converged them, and any other method is a single point on those. This sort of step hasn't been checked against measurements. Where 17 of our saddles' energies from the gas were set against experiments, mostly for small molecules on silicon and metals, r²SCAN+rVV10 was off by 0.38 eV on average (70% of their mean size), and too low in 16. On the same structures the error was 0.30 eV (55%) in rev-vdW-DF2, 0.28 eV (51%) in RPBE. RPBE has no dispersion term, so can put a state that dispersion binds, as it does a large adsorbed molecule, far too high. The methods' agreement is therefore also counted without it."], "members": [{"member": "Cl", "r²SCAN+rVV10": 1.88, "HSE06-D3(BJ)": 1.79, "rev-vdW-DF2": 1.75, "RPBE": 2.18, "ωB97M-V": 1.95}, {"member": "NEtMe", "note": "Its own record lists a doubt.", "r²SCAN+rVV10": 0.7, "HSE06-D3(BJ)": 0.6, "rev-vdW-DF2": 0.67, "RPBE": 1.68, "ωB97M-V": 0.85}, {"member": "NMe₂", "note": "Its own record lists a doubt.", "r²SCAN+rVV10": 0.54, "HSE06-D3(BJ)": 0.53, "rev-vdW-DF2": 0.49, "RPBE": 1.21, "ωB97M-V": 0.8}], "agreement": {"margin": 0.03, "all methods but RPBE": {"on_each_member's_sign": {"agree": 3, "disagree": 0}, "on_each_pair's_order": {"agree": 3, "disagree": 0}}, "all methods": {"on_each_member's_sign": {"agree": 3, "disagree": 0}, "on_each_pair's_order": {"agree": 3, "disagree": 0}}, "HSE06-D3(BJ) against r²SCAN+rVV10": {"on_each_member's_sign": {"agree": 3, "disagree": 0}, "on_each_pair's_order": {"agree": 3, "disagree": 0}, "mean_difference": -0.0667, "mean_absolute_difference_as_percent_of_the_mean_size": 6.4, "mean_absolute_difference_in_changes_between_members_as_percent_of_their_mean_size": 6.7}, "rev-vdW-DF2 against r²SCAN+rVV10": {"on_each_member's_sign": {"agree": 3, "disagree": 0}, "on_each_pair's_order": {"agree": 3, "disagree": 0}, "mean_difference": -0.07, "mean_absolute_difference_as_percent_of_the_mean_size": 6.7, "mean_absolute_difference_in_changes_between_members_as_percent_of_their_mean_size": 7.5}, "ωB97M-V against r²SCAN+rVV10": {"on_each_member's_sign": {"agree": 3, "disagree": 0}, "on_each_pair's_order": {"agree": 3, "disagree": 0}, "mean_difference": 0.16, "mean_absolute_difference_as_percent_of_the_mean_size": 15.4, "mean_absolute_difference_in_changes_between_members_as_percent_of_their_mean_size": 14.2}, "RPBE against r²SCAN+rVV10": {"on_each_member's_sign": {"agree": 3, "disagree": 0}, "on_each_pair's_order": {"agree": 3, "disagree": 0}, "mean_difference": 0.65, "mean_absolute_difference_as_percent_of_the_mean_size": 62.5, "mean_absolute_difference_in_changes_between_members_as_percent_of_their_mean_size": 50.7}}}, {"quantity": "the saddle's energy from the gas, in eV", "methods_and_checks": ["Plane-wave PAW DFT on slabs in the DFT code, with no zero-point terms. A learned potential proposed the structures, r²SCAN+rVV10 converged them, and any other method is a single point on those. This sort of step hasn't been checked against measurements. Where 17 of our saddles' energies from the gas were set against experiments, mostly for small molecules on silicon and metals, r²SCAN+rVV10 was off by 0.38 eV on average (70% of their mean size), and too low in 16. On the same structures the error was 0.30 eV (55%) in rev-vdW-DF2, 0.28 eV (51%) in RPBE. RPBE has no dispersion term, so can put a state that dispersion binds, as it does a large adsorbed molecule, far too high. The methods' agreement is therefore also counted without it."], "members": [{"member": "Cl", "r²SCAN+rVV10": 1.19, "HSE06-D3(BJ)": 0.89, "rev-vdW-DF2": 1.18, "RPBE": 2.18, "ωB97M-V": 1.24}, {"member": "NEtMe", "note": "Its own record lists a doubt.", "r²SCAN+rVV10": -0.27, "HSE06-D3(BJ)": -0.44, "rev-vdW-DF2": -0.25, "RPBE": 1.31, "ωB97M-V": -0.16}, {"member": "NMe₂", "note": "Its own record lists a doubt.", "r²SCAN+rVV10": -0.15, "HSE06-D3(BJ)": -0.3, "rev-vdW-DF2": -0.13, "RPBE": 1.06, "ωB97M-V": -0.01}], "agreement": {"margin": 0.03, "all methods but RPBE": {"on_each_member's_sign": {"agree": 2, "disagree": 0, "too_close_to_tell": 1}, "on_each_pair's_order": {"agree": 3, "disagree": 0}}, "all methods": {"on_each_member's_sign": {"agree": 1, "disagree": 2}, "on_each_pair's_order": {"agree": 2, "disagree": 1}}, "HSE06-D3(BJ) against r²SCAN+rVV10": {"on_each_member's_sign": {"agree": 3, "disagree": 0}, "on_each_pair's_order": {"agree": 3, "disagree": 0}, "mean_difference": -0.207, "mean_absolute_difference_as_percent_of_the_mean_size": 38.5, "mean_absolute_difference_in_changes_between_members_as_percent_of_their_mean_size": 10.3}, "rev-vdW-DF2 against r²SCAN+rVV10": {"on_each_member's_sign": {"agree": 3, "disagree": 0}, "on_each_pair's_order": {"agree": 3, "disagree": 0}, "mean_difference": 0.01, "mean_absolute_difference_as_percent_of_the_mean_size": 3.1, "mean_absolute_difference_in_changes_between_members_as_percent_of_their_mean_size": 2.1}, "ωB97M-V against r²SCAN+rVV10": {"on_each_member's_sign": {"agree": 2, "disagree": 0, "too_close_to_tell": 1}, "on_each_pair's_order": {"agree": 3, "disagree": 0}, "mean_difference": 0.1, "mean_absolute_difference_as_percent_of_the_mean_size": 18.6, "mean_absolute_difference_in_changes_between_members_as_percent_of_their_mean_size": 6.2}, "RPBE against r²SCAN+rVV10": {"on_each_member's_sign": {"agree": 1, "disagree": 2}, "on_each_pair's_order": {"agree": 2, "disagree": 1}, "mean_difference": 1.26, "mean_absolute_difference_as_percent_of_the_mean_size": 234.8, "mean_absolute_difference_in_changes_between_members_as_percent_of_their_mean_size": 40.4}}}, {"quantity": "the adsorption energy, in eV", "methods_and_checks": ["Plane-wave PAW DFT on slabs in the DFT code, with no zero-point terms. A learned potential proposed the structures, r²SCAN+rVV10 converged them, and any other method is a single point on those. This sort of step hasn't been checked against measurements. Where 17 of our saddles' energies from the gas were set against experiments, mostly for small molecules on silicon and metals, r²SCAN+rVV10 was off by 0.38 eV on average (70% of their mean size), and too low in 16. On the same structures the error was 0.30 eV (55%) in rev-vdW-DF2, 0.28 eV (51%) in RPBE. RPBE has no dispersion term, so can put a state that dispersion binds, as it does a large adsorbed molecule, far too high. The methods' agreement is therefore also counted without it."], "members": [{"member": "Cl", "r²SCAN+rVV10": -0.47, "HSE06-D3(BJ)": -0.69, "rev-vdW-DF2": -0.42, "RPBE": 0.4, "ωB97M-V": -0.57}, {"member": "NEtMe", "note": "Its own record lists a doubt.", "r²SCAN+rVV10": -0.85, "HSE06-D3(BJ)": -1.04, "rev-vdW-DF2": -0.81, "RPBE": 0.59, "ωB97M-V": -1.01}, {"member": "NMe₂", "note": "Its own record lists a doubt.", "r²SCAN+rVV10": -0.69, "HSE06-D3(BJ)": -0.83, "rev-vdW-DF2": -0.62, "RPBE": 0.53, "ωB97M-V": -0.81}], "agreement": {"margin": 0.03, "all methods but RPBE": {"on_each_member's_sign": {"agree": 3, "disagree": 0}, "on_each_pair's_order": {"agree": 3, "disagree": 0}}, "all methods": {"on_each_member's_sign": {"agree": 0, "disagree": 3}, "on_each_pair's_order": {"agree": 0, "disagree": 3}}, "HSE06-D3(BJ) against r²SCAN+rVV10": {"on_each_member's_sign": {"agree": 3, "disagree": 0}, "on_each_pair's_order": {"agree": 3, "disagree": 0}, "mean_difference": -0.183, "mean_absolute_difference_as_percent_of_the_mean_size": 27.4, "mean_absolute_difference_in_changes_between_members_as_percent_of_their_mean_size": 21.1}, "rev-vdW-DF2 against r²SCAN+rVV10": {"on_each_member's_sign": {"agree": 3, "disagree": 0}, "on_each_pair's_order": {"agree": 3, "disagree": 0}, "mean_difference": 0.0533, "mean_absolute_difference_as_percent_of_the_mean_size": 8.0, "mean_absolute_difference_in_changes_between_members_as_percent_of_their_mean_size": 7.9}, "ωB97M-V against r²SCAN+rVV10": {"on_each_member's_sign": {"agree": 3, "disagree": 0}, "on_each_pair's_order": {"agree": 3, "disagree": 0}, "mean_difference": -0.127, "mean_absolute_difference_as_percent_of_the_mean_size": 18.9, "mean_absolute_difference_in_changes_between_members_as_percent_of_their_mean_size": 15.8}, "RPBE against r²SCAN+rVV10": {"on_each_member's_sign": {"agree": 0, "disagree": 3}, "on_each_pair's_order": {"agree": 0, "disagree": 3}, "mean_difference": 1.18, "mean_absolute_difference_as_percent_of_the_mean_size": 175.6, "mean_absolute_difference_in_changes_between_members_as_percent_of_their_mean_size": 150.0}}}, {"quantity": "the reaction energy, in eV", "methods_and_checks": ["Plane-wave PAW DFT on slabs in the DFT code, with no zero-point terms. A learned potential proposed the structures, r²SCAN+rVV10 converged them, and any other method is a single point on those. This sort of step hasn't been checked against measurements. Where 17 of our saddles' energies from the gas were set against experiments, mostly for small molecules on silicon and metals, r²SCAN+rVV10 was off by 0.38 eV on average (70% of their mean size), and too low in 16. On the same structures the error was 0.30 eV (55%) in rev-vdW-DF2, 0.28 eV (51%) in RPBE. RPBE has no dispersion term, so can put a state that dispersion binds, as it does a large adsorbed molecule, far too high. The methods' agreement is therefore also counted without it."], "members": [{"member": "Cl", "r²SCAN+rVV10": 1.41, "HSE06-D3(BJ)": 1.09, "rev-vdW-DF2": 1.33, "RPBE": 1.77, "ωB97M-V": 1.38}, {"member": "NEtMe", "note": "Its own record lists a doubt.", "r²SCAN+rVV10": -0.27, "HSE06-D3(BJ)": -0.61, "rev-vdW-DF2": -0.29, "RPBE": 0.53, "ωB97M-V": -0.35}, {"member": "NMe₂", "note": "Its own record lists a doubt.", "r²SCAN+rVV10": -0.15, "HSE06-D3(BJ)": -0.43, "rev-vdW-DF2": -0.13, "RPBE": 0.66, "ωB97M-V": -0.21}], "agreement": {"margin": 0.03, "all methods but RPBE": {"on_each_member's_sign": {"agree": 3, "disagree": 0}, "on_each_pair's_order": {"agree": 3, "disagree": 0}}, "all methods": {"on_each_member's_sign": {"agree": 1, "disagree": 2}, "on_each_pair's_order": {"agree": 3, "disagree": 0}}, "HSE06-D3(BJ) against r²SCAN+rVV10": {"on_each_member's_sign": {"agree": 3, "disagree": 0}, "on_each_pair's_order": {"agree": 3, "disagree": 0}, "mean_difference": -0.313, "mean_absolute_difference_as_percent_of_the_mean_size": 51.4, "mean_absolute_difference_in_changes_between_members_as_percent_of_their_mean_size": 3.6}, "rev-vdW-DF2 against r²SCAN+rVV10": {"on_each_member's_sign": {"agree": 3, "disagree": 0}, "on_each_pair's_order": {"agree": 3, "disagree": 0}, "mean_difference": -0.0267, "mean_absolute_difference_as_percent_of_the_mean_size": 6.6, "mean_absolute_difference_in_changes_between_members_as_percent_of_their_mean_size": 6.0}, "ωB97M-V against r²SCAN+rVV10": {"on_each_member's_sign": {"agree": 3, "disagree": 0}, "on_each_pair's_order": {"agree": 3, "disagree": 0}, "mean_difference": -0.0567, "mean_absolute_difference_as_percent_of_the_mean_size": 9.3, "mean_absolute_difference_in_changes_between_members_as_percent_of_their_mean_size": 3.0}, "RPBE against r²SCAN+rVV10": {"on_each_member's_sign": {"agree": 1, "disagree": 2}, "on_each_pair's_order": {"agree": 3, "disagree": 0}, "mean_difference": 0.657, "mean_absolute_difference_as_percent_of_the_mean_size": 107.7, "mean_absolute_difference_in_changes_between_members_as_percent_of_their_mean_size": 26.8}}}]}